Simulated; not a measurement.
{"formula": "MgSnAs2", "space_group": "I-42d", "property": "point defect", "of": {"defect": "Sb on Sn's site"}, "method": {"name": "r²SCAN+rVV10 supercell at one k-point, searched from several starting structures in PBEsol, corrected for its size, and set against HSE06's band edges", "program": "VASP 6.6.1, with our DFT code for the band edges and the permittivity, and pydefect 0.10.1 for the correction", "known_error": "Twenty donors' levels were 0.15 eV from measured ones on average, but the seven deeper than 0.1 eV were 0.4 off and the worst 1.4; formation energies were 0.5 eV off for Schottky and Frenkel pairs, nearly all in halides, and a like calculation of neutral oxygen vacancies was 0.8 eV off."}, "notes": ["Charges from +1 to −1 were calculated, in a supercell of 48 atoms whose images lie 11.3 Å apart. There, at one mean-value k-point, away from Γ, VASP relaxed nine defect structures with PBEsol, and then, with r²SCAN+rVV10, the best at each charge that the defect held. A relaxation stops, often at its first step in the second functional, once it is predicted to gain under 4 meV more in the first or 8 meV in the second, and that gain is counted. One that runs out of steps may have up to 50 meV left. The size correction (after Kumagai and Oba) uses a static permittivity of 11.7 to 12.5 by axis.", "Only the nearest neighbours are listed, so longer bonds may be left out."], "caution": "Some of these results are doubtful; see the notes after them.", "values": {"host_band_gap_eV": 1.3, "stable_charges": [1, 0], "transition_levels": [{"charges": "+1/0", "above_valence_band_eV": 1.11, "below_conduction_band_eV": 0.18}], "formation_energy_with_fermi_level_at_valence_band_top_eV": {"+1": 0.01, "0": 1.13, "-1": 2.65}, "formation_energy_with_fermi_level_in_mid_gap_eV": 0.66, "growth_for_these_energies": {"favours_the_defect": "most", "chemical_potentials_from_elements_at_0_K_eV": {"Sb": 0.0, "Sn": -0.22}, "in_equilibrium_with": ["elemental Sb", "solid Mg₃As₂ from the Materials Project", "solid MgAs₄ from the Materials Project"]}, "unpaired_electrons": {"+1": 0, "0": 1}, "capture_of_a_carrier": {"charge_before": 0, "captures": "hole", "zero_phonon_line_eV": 1.11, "relaxation_energy_eV": 0.19, "mean_phonon_energy_meV": 24, "huang_rhys_factor": 7.9, "classical_barrier_to_nonradiative_capture_eV": 1.16, "emission_peak_if_radiative_eV": 0.93, "emission_width_at_300_K_eV": 0.24}}, "structure": {"cell": {"a": 6.072, "c": 11.871}, "sites": [["Mg", "4a", 0, 0, 0], ["Sn", "4b", 0, 0, 0.5], ["As", "8d", 0.2499, 0.25, 0.125]], "relaxed_in": "r²SCAN+rVV10", "starting_structure": "a calculated one from the Materials Project"}, "ground_state": {"method": "r²SCAN+rVV10", "program": "our DFT code", "energy_above_hull_meV_per_atom": 0, "magnetic_order": "none"}, "notes_on_the_results": {"notes": ["Aligned by the mean electrostatic potential, HSE06's valence-band top lies 0.18 eV below r²SCAN+rVV10's, and its conduction-band bottom 0.12 eV above r²SCAN+rVV10's, whose gap is 1.00 eV with the supercell's settings. These values leave out spin–orbit coupling, which narrows the ground state's gap by 0.07 eV. Unless it is said below, a deep level stays put while those edges move, so its depth changes by that edge's shift.", "No negative state was found to be stable in the gap (though the crossing (0/−1) lies only 0.22 eV inside the conduction band).", "At a charge of +1, it has 4 As at 2.61 Å, where Sn had 4 As at 2.61 Å. At a charge of 0, with one unpaired electron and 80% of the atoms' spin on four As and one Sb, it has 4 As at 2.69 Å, where Sn had 4 As at 2.61 Å.", "At a charge of 0 the defect can capture a hole from the valence-band top, which frees 1.11 eV. The atoms then move, by 2.4 amu^½ Å in mass-weighted distance, and give 0.19 eV to phonons, so the emission peaks at 0.93 eV. Of that relaxation, 0.03 eV is the correction for the cell's size, mostly for the ions' polarisation beyond it. The motion and its forces are only those within the cell. By the forces that set off that motion, the phonons' mean energy is 24 meV, and so the Huang–Rhys factor is 7.9. That makes the band 0.16 eV wide at half its height in the cold, and 0.24 eV at 300 K. The two states' parabolas cross 1.2 eV up, which is the classical barrier to capture without light. Any error in HSE06's gap passes into these energies. Stiff modes rule the phonons' mean energy, so the Huang–Rhys factor is a lower bound. In our tests in GaN, this method's emission peaks were 0.15 to 0.9 eV too low.", "These further numbers aren't settled. At a charge of 0 the search for a trapped electron found one that is bound by 0.28 eV, but only 20% of it lies on its leading atom. The distortion that traps the electron costs 0.18 eV, so that its light would peak at 0.84 eV.", "The remaining notes are on the crystal's structure and ground state.", "At its size, the gap in r²SCAN+rVV10 is typically 20 to 40% too narrow, by our tests, and can be under half the real one."]}, "run_times": {"this_property": ["Our DFT code, r²SCAN single point, 2 runs (8 atoms): 5 s (75 k-points) and 12 s (200 k-points) on 4 vCPUs.", "Our DFT code, r²SCAN single point with band energies, 3 runs (8 atoms): from 8 s (5×5×5 k-mesh, bands at 4 k-points) to 23 s (75 k-points, bands at 49 k-points) on 4 vCPUs, summing to 48 s.", "Our DFT code, HSE06 single point with band energies (8 atoms, 75 k-points, bands at 2 k-points): 52 s on 16 vCPUs (AMD EPYC).", "Our DFT code, r²SCAN DFPT Γ-point phonons, permittivity and Born charges with their ground state (8 atoms, 5×5×5 k-mesh, 9×9×9 k-mesh for the density and further k-points of its own for the field's response): 73 s on 16 vCPUs (AMD EPYC).", "pydefect, finite-size charge corrections, 14 runs: 2 to 3 s each on 4 vCPUs, summing to 36 s.", "Its runs, timed or not, include those on the perfect crystal, and any on an element, but not those behind its hull of competing phases."]}}